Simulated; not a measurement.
{"material": "amorphous SiO₂/largely crystalline HfO₂ with an oxide layer of 75% Dy and 25% Sc", "family": "dipole layers between amorphous silica and largely crystalline hafnia", "design": {"dopant": "Sc", "codopant": "Dy", "share": 75}, "added_cations_1e14_per_cm2": {"Dy": 5.44, "Sc": 1.81}, "method": "Learned potentials made this structure. NEP89 quenched the two films, and PET-MAD relaxed them, and then, with every mass set to 25 u, melted the middle of the stack at 5000 K, held it at 3200 K for 4.5 ps, cooled it to 1400 K in 9 ps and then to 100 K, and relaxed it. r²SCAN in our DFT code at 500 eV (PAW, Γ point, dipole correction) then relaxed it for up to 12 steps, towards 0.12 eV/Å. Atoms tagged 0 stayed where the potentials put them, and those tagged 2 moved as one body. The undoped stacks' and crystalline oxides' values were calculated beforehand in our DFT code, with the same PAW files. A threshold shift is the vacuum step of a blank, which is the same stack with a layer of HfO₂, less this stack's. The learned potential is poor for open 4f shells, so it melted Y in place of Dy, and only the DFT relaxation tells the two apart. There Dy is trivalent, with its 4f electrons held in the core, so their levels are left out of the gap.", "check_against_measurements": "This method missed its check: for six elements, differences between mean shifts were 0.32 V off, where 0.25 was allowed and predicting no change gives 0.44. That supports a large change's direction, and not its size. The other quantities are unchecked. Measured with Dy alone, in other stacks: about −0.25 V from a 1 nm cap, of which an unknown share reached the interface (Van Elshocht et al., Journal of Vacuum Science and Technology B 27, 209, 2009). Measured with Sc alone, in other stacks: −0.05 V for a whole film of its oxide, with fixed charge taken out (Adachi et al., ECS Transactions 11(4), 157, 2007).", "limits": "There is no silicon channel, gate metal or fixed charge, and the layer was put at the interface by hand. The potentials have no explicit long-range electrostatics. PET-MAD's energies favour large dipoles more than r²SCAN's do, so it probably exaggerates differences between layers. The slab's free faces can set its gap. The melt's height is fixed by an assumed volume for each oxide, which the added thickness mostly repeats.", "note": "This is one small glass. Its step scatters from glass to glass by 0.6 to 1.2 V, depending on the layer, so only the mean of many is a prediction. A state's shares are as our DFT code divides it among the atoms, and another division would give other shares.", "caution": "Some of these results are doubtful; see the notes after them.", "zero_of_the_shifts": "The blank only adds HfO₂ to HfO₂, which should shift nothing, yet its vacuum step lies 0.26 ± 0.05 V from that of the stack with no layer, for an unknown cause. So the zero of these shifts is unsure by about that much, and those from the blank were mostly more negative than the measured ones.", "threshold_shift_of_all_cells_V": {"mean": -0.432, "standard_error": 0.078, "cells": 127, "mean_from_the_stack_with_no_layer": -0.169}, "r2SCAN": {"vacuum_step_hafnia_less_silica_eV": -1.064, "slab_gap_eV": 4.166, "highest_filled_state_shares": {"O": 0.94, "Si": 0.0, "Hf": 0.02, "Sc": 0.0, "Dy": 0.04}, "lowest_empty_state_shares": {"O": 0.4, "Si": 0.0, "Hf": 0.59, "Sc": 0.01, "Dy": 0.0}, "threshold_shift_V": -0.832, "largest_force_left_eV_per_angstrom": 0.085, "dopants": {"Dy": {"effective_coordination_number": 5.37, "oxygen_bond_angstrom": 2.277, "share_of_its_oxygens_on_Si": 0.35, "share_of_its_oxygens_on_Hf": 0.57}, "Sc": {"effective_coordination_number": 5.22, "oxygen_bond_angstrom": 2.073, "share_of_its_oxygens_on_Si": 0.27, "share_of_its_oxygens_on_Hf": 0.73}}, "Si_O_Si_bridges": 46, "oxygens_on_one_Si": 5, "O_O_bonds": 0}, "structure_from_the_learned_potentials": {"cell_angstrom": [10.5, 10.5, 29.0], "elements": "O O O O Si Si O Si Si Si Si O O Si O O O O Si O O O Si O O O Si Si O Si Si Si Si O O O O Si O O O Si O Si O O O O Si O O O O O O Si Si O Si O O O O O Si O O O O Si O O Hf O O O O O O O O O O O O O O Hf O Hf O Hf O O Hf O O O O O Hf Hf O Hf O O O O O Hf O Hf Hf Hf O Hf O Hf O Hf O O O O O O Hf Hf Hf O Hf O O O Hf Hf Hf O O O O Hf Hf O O Sc Dy Dy Dy Dy O O O Dy O Sc O O O Dy O O O O", "tags": "11100110101111110100100100100100010101110111101110000011010011101010010111211112112221122211221212112121222222211222121212121112221211212112111211111111111111111111", "positions_angstrom": [[1.541, 4.616, 11.244], [10.441, 5.577, 13.142], [9.09, 3.044, 12.173], [1.158, 9.436, 7.211], [10.282, 9.322, 8.017], [6.729, 6.126, 12.409], [3.702, 8.702, 12.863], [3.871, 9.848, 6.525], [9.735, 1.693, 12.794], [7.702, 5.45, 6.476], [3.629, 0.301, 9.424], [4.11, 6.973, 10.789], [1.012, 6.869, 9.967], [9.608, 7.012, 13.118], [8.308, 7.615, 18.045], [0.988, 2.58, 16.511], [6.388, 6.367, 6.277], [1.459, 9.166, 11.478], [8.786, 3.986, 8.87], [4.925, 8.612, 6.355], [10.229, 4.54, 9.347], [4.45, 1.598, 8.846], [5.206, 7.167, 7.038], [8.515, 0.646, 13.174], [5.641, 7.363, 8.603], [8.546, 9.056, 5.437], [3.92, 7.179, 12.39], [4.771, 2.083, 7.333], [7.656, 3.997, 5.742], [1.137, 5.247, 9.781], [1.164, 9.407, 5.599], [3.706, 4.853, 7.933], [9.131, 0.048, 5.84], [4.804, 4.987, 9.165], [3.899, 6.18, 6.998], [7.774, 3.633, 10.087], [9.299, 10.493, 7.47], [7.601, 3.317, 11.641], [4.027, 0.292, 14.219], [2.52, 6.446, 12.832], [9.624, 7.906, 7.556], [0.429, 8.208, 10.667], [2.705, 0.763, 12.398], [6.871, 0.896, 13.149], [4.269, 10.229, 10.796], [0.422, 7.996, 5.191], [2.078, 0.714, 9.822], [6.618, 6.306, 10.802], [5.304, 6.394, 9.837], [3.931, 3.467, 7.102], [6.352, 2.299, 7.201], [4.395, 0.877, 6.29], [0.125, 0.099, 5.134], [2.744, 9.601, 5.34], [6.501, 1.46, 14.615], [1.587, 0.306, 11.31], [9.46, 7.758, 5.921], [9.797, 7.731, 11.693], [7.792, 2.586, 6.548], [8.871, 6.288, 5.701], [6.992, 4.512, 12.624], [6.663, 2.072, 12.002], [7.987, 6.8, 13.168], [8.246, 1.367, 5.558], [4.2, 10.28, 12.571], [8.867, 2.793, 7.759], [0.192, 1.014, 11.691], [2.251, 5.004, 8.632], [7.91, 5.144, 8.082], [1.513, 5.141, 12.791], [3.472, 9.816, 8.113], [10.333, 9.268, 9.606], [2.317, 2.426, 18.107], [3.243, 7.337, 18.12], [1.536, 9.428, 23.864], [5.726, 5.846, 19.262], [8.44, 5.947, 20.298], [6.05, 9.333, 16.032], [1.398, 5.476, 16.545], [6.778, 5.93, 23.866], [3.17, 9.112, 20.055], [3.485, 4.306, 17.965], [1.85, 7.678, 22.047], [9.593, 9.433, 23.814], [9.59, 5.937, 23.821], [8.621, 4.34, 18.258], [1.241, 0.733, 18.641], [5.631, 0.68, 23.435], [4.38, 4.188, 21.854], [8.222, 5.934, 22.344], [8.589, 2.709, 16.115], [4.502, 7.509, 19.773], [4.38, 0.68, 21.849], [7.106, 4.182, 22.051], [7.153, 5.728, 17.672], [7.105, 0.682, 22.05], [0.845, 8.364, 16.96], [4.336, 5.94, 23.812], [8.688, 9.467, 16.173], [0.304, 6.281, 19.39], [5.634, 4.182, 23.438], [7.568, 2.505, 18.165], [7.104, 7.682, 22.053], [1.954, 5.677, 18.437], [1.853, 0.68, 22.047], [9.632, 0.682, 21.86], [9.592, 2.432, 23.815], [6.779, 9.432, 23.866], [1.851, 4.184, 22.041], [2.968, 9.43, 22.33], [4.337, 9.433, 23.804], [9.926, 0.46, 19.766], [2.05, 9.304, 18.353], [0.388, 0.68, 23.442], [9.632, 4.184, 21.862], [5.63, 7.681, 23.439], [1.018, 3.865, 18.96], [0.388, 4.181, 23.442], [3.369, 9.633, 16.804], [0.386, 7.679, 23.445], [5.731, 8.487, 18.487], [1.534, 5.927, 23.865], [6.367, 0.938, 17.536], [1.535, 2.434, 23.858], [6.252, 2.919, 19.613], [3.23, 2.596, 20.023], [4.677, 4.034, 19.74], [2.971, 5.932, 22.333], [8.22, 9.432, 22.343], [4.338, 2.433, 23.803], [9.789, 4.384, 19.811], [6.779, 2.432, 23.862], [8.852, 0.692, 18.099], [4.62, 3.605, 14.684], [8.222, 2.432, 22.341], [9.397, 7.698, 19.781], [2.97, 2.433, 22.328], [0.365, 9.103, 19.618], [10.481, 2.233, 14.1], [9.633, 7.679, 21.86], [8.392, 9.524, 20.142], [4.693, 8.023, 16.619], [7.307, 9.655, 17.634], [4.38, 7.68, 21.851], [8.647, 5.807, 16.029], [5.0, 0.643, 15.951], [2.38, 1.883, 14.6], [9.874, 0.89, 15.961], [6.684, 3.628, 15.006], [1.906, 8.697, 14.882], [9.018, 2.412, 20.034], [3.474, 7.237, 15.274], [1.911, 4.174, 14.009], [3.588, 5.072, 15.707], [10.276, 7.827, 14.335], [9.542, 7.682, 16.282], [6.406, 3.89, 17.134], [5.683, 6.251, 16.391], [3.225, 5.859, 20.223], [10.302, 4.193, 15.612], [1.171, 0.125, 15.022], [5.894, 10.225, 12.663], [5.297, 6.548, 13.057], [3.514, 1.84, 16.624]]}, "structure_after_r2SCAN": {"cell_angstrom": [10.5, 10.5, 29.0], "elements": "O O O O Si Si O Si Si Si Si O O Si O O O O Si O O O Si O O O Si Si O Si Si Si Si O O O O Si O O O Si O Si O O O O Si O O O O O O Si Si O Si O O O O O Si O O O O Si O O Hf O O O O O O O O O O O O O O Hf O Hf O Hf O O Hf O O O O O Hf Hf O Hf O O O O O Hf O Hf Hf Hf O Hf O Hf O Hf O O O O O O Hf Hf Hf O Hf O O O Hf Hf Hf O O O O Hf Hf O O Sc Dy Dy Dy Dy O O O Dy O Sc O O O Dy O O O O", "tags": "11100110101111110100100100100100010101110111101110000011010011101010010111211112112221122211221212112121222222211222121212121112221211212112111211111111111111111111", "positions_angstrom": [[1.603, 4.516, 11.177], [10.469, 5.426, 13.015], [9.116, 2.92, 12.2], [1.158, 9.436, 7.211], [10.282, 9.322, 8.017], [6.769, 6.002, 12.368], [3.761, 8.578, 12.8], [3.871, 9.848, 6.525], [9.804, 1.55, 12.735], [7.702, 5.45, 6.476], [3.668, 0.281, 9.413], [4.136, 6.876, 10.761], [1.02, 6.827, 9.959], [9.652, 6.864, 13.046], [8.512, 7.31, 17.91], [1.145, 2.312, 16.427], [6.388, 6.367, 6.277], [1.482, 9.076, 11.461], [8.786, 3.986, 8.87], [4.925, 8.612, 6.355], [10.225, 4.534, 9.342], [4.45, 1.598, 8.846], [5.206, 7.167, 7.038], [8.614, 0.454, 13.048], [5.641, 7.363, 8.603], [8.546, 9.056, 5.437], [3.953, 7.042, 12.362], [4.771, 2.083, 7.333], [7.656, 3.997, 5.742], [1.142, 5.214, 9.773], [1.164, 9.407, 5.599], [3.706, 4.853, 7.933], [9.131, 0.048, 5.84], [4.846, 4.951, 9.121], [3.899, 6.18, 6.998], [7.808, 3.566, 10.088], [9.299, 10.493, 7.47], [7.642, 3.191, 11.626], [4.197, 0.166, 14.107], [2.525, 6.347, 12.783], [9.624, 7.906, 7.556], [0.42, 8.158, 10.648], [2.782, 0.633, 12.363], [6.972, 0.684, 13.058], [4.346, 10.158, 10.739], [0.422, 7.996, 5.191], [2.127, 0.659, 9.82], [6.666, 6.225, 10.765], [5.346, 6.346, 9.812], [3.931, 3.467, 7.102], [6.352, 2.299, 7.201], [4.395, 0.877, 6.29], [0.125, 0.099, 5.134], [2.744, 9.601, 5.34], [6.636, 1.201, 14.547], [1.643, 0.209, 11.292], [9.46, 7.758, 5.921], [9.778, 7.656, 11.65], [7.792, 2.586, 6.548], [8.871, 6.288, 5.701], [7.018, 4.386, 12.581], [6.725, 1.927, 11.98], [8.028, 6.663, 13.134], [8.246, 1.367, 5.558], [4.3, 10.141, 12.492], [8.867, 2.793, 7.759], [0.251, 0.946, 11.592], [2.251, 5.004, 8.632], [7.91, 5.144, 8.082], [1.552, 5.013, 12.728], [3.472, 9.816, 8.113], [10.339, 9.242, 9.603], [2.506, 2.132, 18.0], [3.45, 7.027, 17.975], [1.824, 9.097, 23.718], [5.955, 5.544, 19.12], [8.662, 5.62, 20.152], [6.232, 9.036, 15.886], [1.525, 5.21, 16.462], [7.067, 5.599, 23.72], [3.412, 8.797, 19.913], [3.676, 4.011, 17.808], [2.139, 7.347, 21.901], [9.882, 9.102, 23.668], [9.878, 5.606, 23.675], [8.856, 4.039, 18.075], [1.468, 0.424, 18.541], [5.919, 0.349, 23.289], [4.669, 3.856, 21.708], [8.511, 5.602, 22.198], [8.732, 2.414, 15.984], [4.73, 7.195, 19.622], [4.669, 0.349, 21.702], [7.394, 3.851, 21.905], [7.35, 5.425, 17.515], [7.394, 0.35, 21.904], [1.049, 8.096, 16.813], [4.625, 5.609, 23.666], [8.88, 9.169, 16.043], [0.501, 5.973, 19.244], [5.923, 3.851, 23.292], [7.775, 2.187, 18.026], [7.393, 7.351, 21.907], [2.156, 5.372, 18.328], [2.142, 0.349, 21.9], [9.921, 0.351, 21.714], [9.881, 2.1, 23.669], [7.068, 9.101, 23.72], [2.139, 3.853, 21.895], [3.257, 9.098, 22.184], [4.626, 9.102, 23.657], [10.146, 0.138, 19.615], [2.266, 8.998, 18.229], [0.676, 0.349, 23.295], [9.92, 3.853, 21.715], [5.918, 7.35, 23.293], [1.245, 3.565, 18.875], [0.677, 3.85, 23.296], [3.565, 9.337, 16.659], [0.674, 7.348, 23.299], [5.945, 8.172, 18.331], [1.823, 5.596, 23.719], [6.563, 0.629, 17.418], [1.824, 2.103, 23.712], [6.485, 2.633, 19.48], [3.482, 2.282, 19.873], [4.901, 3.733, 19.582], [3.259, 5.601, 22.187], [8.509, 9.101, 22.196], [4.626, 2.102, 23.656], [9.99, 4.062, 19.657], [7.068, 2.1, 23.716], [9.068, 0.383, 17.96], [4.699, 3.321, 14.574], [8.511, 2.1, 22.195], [9.603, 7.378, 19.644], [3.258, 2.102, 22.182], [0.577, 8.776, 19.447], [10.607, 2.014, 14.031], [9.921, 7.348, 21.714], [8.633, 9.206, 20.016], [4.883, 7.719, 16.462], [7.497, 9.346, 17.479], [4.668, 7.349, 21.704], [8.787, 5.537, 15.876], [5.146, 0.344, 15.874], [2.541, 1.694, 14.514], [10.05, 0.613, 15.843], [6.778, 3.356, 14.896], [2.045, 8.455, 14.775], [9.22, 2.094, 19.894], [3.645, 6.985, 15.116], [1.976, 4.022, 13.915], [3.696, 4.835, 15.58], [10.402, 7.641, 14.236], [9.738, 7.387, 16.175], [6.59, 3.587, 17.02], [5.838, 5.921, 16.25], [3.471, 5.539, 20.079], [10.414, 3.907, 15.537], [1.362, -0.092, 14.916], [6.006, 10.021, 12.542], [5.322, 6.376, 13.006], [3.678, 1.54, 16.524]]}, "notes_on_the_results": {"known_limit": "Where our DFT code holds a lanthanide's 4f shell in the core, it uses pslibrary's PAW files with an added f projector. That projector was set by agreement with VASP, so a repeat in VASP isn't wholly independent. "}, "run_times": ["melt and quench of 2 cells with the learned potential PET-MAD, 64 runs (164 atoms): 2,870 to 5,125 s each on 4 vCPUs (AMD EPYC).", "r²SCAN relaxation in our DFT code, 128 runs (164 atoms): 122 to 1,159 s each on 16 vCPUs (AMD EPYC, Intel Xeon).", "HSE06 single point in our DFT code, 4 runs (164 atoms): 461 to 818 s each on 16 vCPUs (AMD EPYC, Intel Xeon)."]}